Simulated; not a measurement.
{"formula": "ZnSb", "space_group": "Pbca", "property": "relaxed structure and ground state", "method": {"name": "optB86b-vdW", "program": "VASP 6.6.1", "in_general": "The crystal is relaxed with density functional theory in VASP, a plane-wave PAW code, using optB86b-vdW, a nonlocal van der Waals functional, with spin. DFT starts from a learned potential's guess (PET-MAD or PET-OMat) where that lies near the starting structure, and from the starting structure too where the guess goes far. A few collinear magnetic orders are tried wherever a moment survives, and the relaxation keeps the starting symmetry unless such an order lowers it. All this is at 0 K, for perfectly ordered crystals, without zero-point energy, spin–orbit coupling or a Hubbard U. VASP gives the energies, forces and stresses, and our own optimiser moves the atoms and the cell, with the stress corrected for the finite cutoff."}, "values": {"volume_Å3_per_atom": 24.58, "density_g_per_cm3": 6.32, "formation_energy_eV_per_atom": -0.015, "band_gap_eV": 0.0, "magnetic_order": "none"}, "structure": {"cell": {"a": 6.242, "b": 7.752, "c": 8.129}, "sites": [["Zn", "8c", 0.0424, 0.1068, 0.1271], ["Sb", "8c", 0.142, 0.584, 0.89]], "relaxed_in": "optB86b-vdW", "starting_structure": "a measured one from the Crystallography Open Database", "before_relaxation": {"space_group": "Pbca", "cell": {"a": 6.218, "b": 7.741, "c": 8.115}, "sites": [["Zn", "8c", 0.0461, 0.1115, 0.1327], ["Sb", "8c", 0.142, 0.5841, 0.8917]]}}, "measured": ["Measured at an unlisted temperature: a = 6.218 Å, b = 7.741 Å and c = 8.115 Å (Wyckoff, Crystal Structures, volume 1, 1963; COD 9008882). The relaxed volume is 0.7% larger. In the measured cell, the relaxed fractional coordinates put every atom within 0.07 Å of its measured place."], "notes_on_the_results": {"notes": ["Relaxed ZnSb: space group Pbca, 16 atoms in the primitive cell, 24.58 Å³ per atom, 6.32 g/cm³", "Neighbours: Zn has 4 Sb at 2.66 to 2.91 Å and 1 Zn at 2.70 Å. Sb has 4 Zn at 2.66 to 2.91 Å and 1 Sb at 2.83 Å.", "Formation energy: −0.015 eV per atom, from hcp Zn (space group P6_3/mmc) and rhombohedral Sb (space group R-3m).", "Magnetism: no moments survive from a start with parallel spins.", "Band gap (optB86b-vdW): none, or under 0.05 eV, as the valence and conduction bands touch or nearly do. They are at most 0.03 eV apart, and the search goes no further. The density of states at the Fermi level, averaged over about 0.1 eV, is under 0.02 per eV per atom."]}, "run_times": {"this_calculation": ["VASP, optB86b-vdW single point, 3 runs (16 atoms): from 79 s (3×3×3 k-mesh, spin-polarised, light settings) to 2.5 min (64 k-points) on 32 vCPUs (AMD EPYC), summing to 5.6 min.", "The learned potential PET-OMat, finite-difference Hessian to precondition DFT's relaxation, 2 runs (16 atoms): 9 to 10 s each on 4 vCPUs.", "VASP, optB86b-vdW relaxation, 2 runs (16 atoms): 7.0 min (24 k-points, 5 steps) and 7.6 min (48 k-points, 3 steps) on 32 vCPUs.", "VASP, optB86b-vdW single point with band energies (16 atoms, 48 k-points, bands at 375 k-points): 28 min on 32 vCPUs (Intel Xeon).", "Together these used 26 vCPU-hours."]}}